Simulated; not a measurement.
{"material": "amorphous Hf₅₇Si₂₃Ti₁₃Al₇ oxide", "family": "amorphous high-κ oxides", "design": {"base": "Hf", "second": "Al", "second_percent": 7, "third": "Si", "third_percent": 23, "fourth": "Ti", "fourth_percent": 13, "nitrogen": 0}, "nominal_atomic_percent": {"Al": 2.36, "Hf": 19.22, "O": 66.27, "Si": 7.76, "Ti": 4.38}, "method": "One cell of this glass, which learned potentials quenched from the melt and DFT then relaxed. One cell's values scatter about the glass's. Springs kept the hot anions from pairing. So fast a quench leaves more disorder than a real glass has, and the composition may really crystallise or unmix. VASP then calculated the cells in r²SCAN+rVV10 at one k-point, without spin. A cell counts as relaxed if no force is over 0.15 eV/Å. A learned potential proposes how the ions follow a strain or a field, and directions in which it slides are pinned. That can leave one cell's modulus a fifth too high. The moduli are Voigt's averages, an upper bound. Neighbours are counted within 1.32 times the cation's usual distance to its three nearest anions, and their means are over the cations. The mean bond length averages each kind of bond's median. The formation energy is from the elements' crystals and molecules, whose runs had their own cutoff and k-meshes, with no correction. The electrons' responses are plain r²SCAN's. The spectrum is of independent electrons on a finer mesh, with the empty bands raised by HSE06's shift. Tauc's line is fitted where α is 30,000 to 200,000 per cm, and no gap is given where it ends well below the cells' lowest transitions. The index is at 633 nm, from ε∞ in a finite field, with that spectrum's dispersion.", "check_against_measurements": {"summary": "Against measurements on dense films and bulk glasses of oxides and oxynitrides, this method's mean error, and its root-mean-square error in a change, were: density 1% low and 5% (45 cases); Young's modulus 18% low and 21% (29 cases); index 1% high and 3% (34 cases); dielectric constant κ 3% low and 37% (76 cases); Tauc gap 13% low and 23% (31 cases, and 1 with no value). Over amorphous materials of all sorts, they were 1% high and 2% for 50 bond lengths, and 1% high and 13% for 53 coordination numbers. No formation energy or thermal conductivity was compared.", "properties": {"density": {"bar": "met", "least_change_taken_as_resolved": "12%"}, "Young's modulus": {"bar": "missed, with an error in a change of 21% (23% among films), against a bar of 11% and 64% for predicting no change", "least_change_taken_as_resolved": "26%"}, "refractive index": {"bar": "missed, with an error in a change of 4.1% among films, against a bar of 3.5% and 19% for predicting no change", "least_change_taken_as_resolved": "7%"}, "dielectric constant κ": {"bar": "missed, with an error in a change of 37% (45% among films), against a bar of 15% and 90% for predicting no change", "least_change_taken_as_resolved": "57%"}, "Tauc gap": {"bar": "missed, with an error in a change of 23%, against a bar of 9% and 39% for predicting no change", "least_change_taken_as_resolved": "26%"}, "mean bond length": {"bar": "missed, with an error in a change of 2.7% among films, against a bar of 2% and 22% for predicting no change", "least_change_taken_as_resolved": "4%"}, "mean coordination number": {"bar": "missed, with an error in a change of 13% (15% among films), against a bar of 10% and 69% for predicting no change", "least_change_taken_as_resolved": "17%"}}}, "atoms_in_the_cell": {"Al": 2, "Hf": 19, "O": 67, "Si": 8, "Ti": 5}, "density_g_per_cm3": 6.617, "youngs_modulus_gpa": 102.538, "mean_coordination": 5.412, "mean_bond_length_angstrom": 1.973, "formation_energy_ev_per_atom": -3.443, "static_dielectric_constant": 13.756, "refractive_index": 1.957, "tauc_gap_ev": 4.31, "bulk_modulus_gpa": 78.115, "shear_modulus_gpa": 40.016, "electronic_dielectric_constant": 3.722, "hse06_gap_between_levels_at_gamma_ev": 4.899, "failures": [], "structure_from_the_learned_potential": {"cubic_cell_side_angstrom": 10.842, "positions_angstrom": {"Al": [[1.555, 5.956, 1.837], [9.199, 2.229, 6.821]], "Hf": [[3.932, 0.035, 2.91], [1.094, 7.295, 6.844], [6.707, 4.821, 3.936], [6.189, 1.533, 5.26], [7.225, 1.061, 1.304], [1.26, 1.094, 5.629], [1.407, 4.019, 7.713], [6.274, 8.149, 1.83], [5.168, 7.718, 4.846], [9.311, 9.488, 1.375], [1.799, 3.086, 0.052], [4.185, 0.659, 10.558], [1.843, 8.872, 0.372], [10.802, 6.489, 10.107], [9.601, 9.455, 8.821], [3.821, 9.458, 7.685], [9.697, 1.851, 10.157], [9.455, 7.692, 4.666], [8.94, 0.625, 4.167]], "O": [[10.004, 3.85, 6.918], [9.29, 9.408, 3.594], [1.719, 7.743, 2.354], [1.257, 5.267, 3.439], [3.279, 7.574, 4.424], [4.89, 8.81, 9.213], [9.934, 6.515, 6.313], [0.238, 3.31, 9.494], [2.633, 4.537, 1.347], [0.142, 1.011, 3.872], [2.587, 4.169, 9.361], [6.221, 6.724, 3.338], [4.492, 6.183, 8.907], [8.86, 5.534, 10.437], [7.216, 9.853, 1.38], [7.407, 10.585, 5.325], [9.253, 7.393, 8.905], [2.271, 9.95, 3.785], [5.263, 4.878, 0.059], [5.451, 3.796, 2.735], [8.05, 5.342, 7.868], [5.194, 9.147, 3.267], [3.493, 4.509, 4.582], [0.547, 10.108, 1.444], [10.819, 5.486, 1.075], [7.935, 9.572, 7.726], [4.994, 7.488, 0.537], [2.956, 7.817, 7.075], [1.536, 2.019, 7.485], [3.73, 4.154, 7.218], [8.341, 2.004, 8.413], [3.816, 0.463, 8.594], [0.772, 5.942, 8.397], [7.159, 1.369, 3.335], [10.559, 8.475, 10.671], [6.806, 7.062, 9.577], [2.125, 9.469, 9.304], [5.344, 5.897, 5.677], [7.535, 8.031, 5.484], [1.517, 5.331, 6.074], [2.1, 1.171, 10.29], [10.194, 0.896, 6.191], [7.979, 4.611, 2.403], [2.447, 1.426, 2.25], [6.212, 1.002, 9.966], [2.201, 10.54, 6.766], [5.197, 0.933, 1.564], [8.985, 10.662, 10.525], [5.945, 3.343, 8.732], [3.967, 2.687, 0.012], [10.736, 0.399, 8.887], [5.481, 9.142, 6.393], [0.07, 8.836, 7.515], [8.156, 2.482, 0.291], [8.208, 2.23, 5.397], [3.46, 9.972, 0.93], [1.469, 3.012, 5.09], [5.732, 3.511, 5.415], [1.818, 6.876, 0.084], [6.159, 1.2, 7.232], [9.634, 6.55, 3.197], [8.19, 5.063, 5.24], [0.133, 2.246, 0.969], [8.225, 7.567, 1.363], [0.712, 8.044, 4.863], [9.207, 0.611, 2.104], [4.427, 0.901, 4.596]], "Si": [[1.98, 8.354, 3.85], [1.874, 4.529, 4.677], [9.049, 5.173, 6.581], [5.224, 7.339, 9.772], [6.635, 1.869, 8.623], [4.494, 4.502, 5.849], [7.152, 9.368, 6.353], [8.117, 6.276, 9.183]], "Ti": [[8.996, 5.805, 1.643], [4.494, 4.377, 9.19], [0.719, 0.949, 2.153], [4.444, 3.975, 1.299], [1.733, 0.404, 8.584]]}}, "structure_relaxed_by_dft": {"cubic_cell_side_angstrom": 10.772, "positions_angstrom": {"Al": [[1.518, 5.893, 1.786], [9.152, 2.226, 6.764]], "Hf": [[3.886, 0.044, 2.92], [1.203, 7.324, 6.79], [6.662, 4.842, 3.959], [6.142, 1.514, 5.205], [7.181, 1.044, 1.297], [1.292, 1.087, 5.603], [1.427, 3.991, 7.573], [6.172, 8.093, 1.946], [4.857, 7.675, 4.968], [9.229, 9.379, 1.413], [1.775, 3.067, 0.058], [4.155, 0.645, 10.505], [1.807, 8.796, 0.354], [10.747, 6.397, 9.986], [9.523, 9.378, 8.812], [3.859, 9.465, 7.658], [9.611, 1.88, 10.077], [9.393, 7.558, 4.629], [8.902, 0.626, 4.154]], "O": [[9.989, 3.838, 6.824], [9.255, 9.326, 3.595], [1.505, 7.704, 2.258], [1.23, 5.169, 3.379], [3.17, 7.321, 4.085], [4.867, 8.758, 9.191], [10.003, 6.502, 6.314], [0.206, 3.323, 9.406], [2.642, 4.504, 1.332], [0.171, 1.072, 3.864], [2.549, 4.099, 9.279], [6.077, 6.709, 3.448], [4.323, 6.15, 8.91], [8.787, 5.456, 10.331], [7.145, 9.777, 1.499], [7.386, 10.53, 5.297], [9.173, 7.321, 8.822], [2.247, 9.846, 3.764], [5.239, 4.839, 0.095], [5.487, 3.744, 2.742], [8.013, 5.277, 7.749], [5.084, 9.131, 3.378], [3.529, 4.43, 4.525], [0.53, 10.049, 1.42], [10.767, 5.348, 0.985], [7.88, 9.563, 7.722], [4.951, 7.425, 0.59], [3.167, 7.878, 6.603], [1.507, 1.959, 7.474], [3.677, 4.055, 7.174], [8.281, 2.011, 8.346], [3.797, 0.515, 8.524], [0.886, 5.935, 8.3], [7.101, 1.343, 3.326], [10.469, 8.379, 10.613], [6.698, 6.932, 9.448], [2.178, 9.328, 9.189], [5.279, 5.872, 5.754], [7.582, 7.97, 5.526], [1.62, 5.403, 6.001], [2.081, 1.125, 10.24], [10.135, 0.877, 6.156], [7.933, 4.619, 2.433], [2.408, 1.448, 2.197], [6.175, 0.983, 9.904], [2.186, 10.444, 6.732], [5.141, 0.963, 1.572], [8.865, 10.577, 10.504], [5.9, 3.33, 8.684], [3.948, 2.683, 10.744], [10.647, 0.39, 8.892], [5.484, 9.136, 6.382], [0.12, 8.786, 7.53], [8.088, 2.5, 0.311], [8.155, 2.272, 5.348], [3.423, 9.89, 0.953], [1.479, 3.067, 5.227], [5.766, 3.512, 5.426], [1.819, 6.803, 0.045], [6.102, 1.177, 7.177], [9.68, 6.579, 3.032], [8.271, 5.23, 5.112], [0.101, 2.244, 0.938], [8.076, 7.484, 1.341], [0.698, 7.99, 4.839], [9.162, 0.603, 2.108], [4.305, 0.987, 4.603]], "Si": [[1.896, 8.259, 3.744], [1.91, 4.531, 4.637], [9.07, 5.182, 6.508], [5.149, 7.267, 9.751], [6.585, 1.855, 8.559], [4.482, 4.448, 5.843], [7.142, 9.309, 6.327], [8.038, 6.195, 9.081]], "Ti": [[8.936, 5.753, 1.587], [4.429, 4.323, 9.179], [0.674, 0.954, 2.123], [4.444, 3.903, 1.332], [1.692, 0.379, 8.537]]}}, "run_times": ["melt and quench on the learned potential PET-MAD-S 1.6 (with VASP's single points, to correct its pressure), 6 runs (98 to 101 atoms): 15,199 to 15,792 s each on 4 vCPUs (AMD EPYC).", "r²SCAN+rVV10 relaxation in VASP, 6 runs (98 to 101 atoms): 283 to 3,759 s each on 16 vCPUs (AMD EPYC, Intel Xeon).", "r²SCAN response to a field in VASP, 4 runs (98 to 101 atoms): 942 to 2,234 s each on 16 vCPUs (AMD EPYC, Intel Xeon).", "r²SCAN+rVV10 force constants in VASP, 4 runs (98 to 101 atoms): 640 to 841 s each on 16 vCPUs (AMD EPYC).", "r²SCAN+rVV10 elastic constants in VASP, 6 runs (98 to 101 atoms): 1,051 to 1,876 s each on 16 vCPUs (AMD EPYC, Intel Xeon).", "HSE06 levels in VASP, 4 runs (98 to 101 atoms): 140 to 418 s each on 16 vCPUs (AMD EPYC, Intel Xeon).", "r²SCAN optical spectrum in VASP, 4 runs (98 to 101 atoms): 543 to 1,079 s each on 16 vCPUs (AMD EPYC)."]}